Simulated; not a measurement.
{"formula": "Ag8BSe6", "space_group": "Pmn2_1", "property": "relaxed structure and formation energy", "method": {"name": "r²SCAN", "program": "dft", "known_error": "On compounds other than oxides and halides in our tests, it missed measured formation enthalpies by 0.06 eV per atom and volumes by 1.6% on average. Its competing phases and elements may have used any of our builds. Put on one zero, their energies agreed within 0.13 meV per atom in nine of ten, but about one magnetic run in fifty ended in another state."}, "notes": ["A learned potential took the relaxation's first steps, and DFT finished it. No distortion of lower symmetry was looked for, except any that an order of spins or orbitals brings, so the crystal may be unstable against one.", "The hull is built from a list of measured and predicted phases of these elements, in the same method. Most of those were relaxed by a learned potential and then loosely by DFT, which in a few left the potential's cell as it was.", "In our tests the cohesive energies of 22 transition metals missed by 0.4 eV per atom on average, and a compound carries its elements' errors in proportion.", "The states at the Fermi level are averaged over about 0.1 eV.", "A label such as Ag1 counts that element's sites, in the structure's order.", "The formation energy is relative to fcc Ag, α-rhombohedral B and trigonal Se.", "Our list of phases has no other structure of this formula, so none was compared."], "structure": {"cell": {"a": 7.765, "b": 7.625, "c": 10.59}, "sites": [["Ag", "2a", 0, 0.138, 0], ["Ag", "2a", 0, 0.2236, 0.4513], ["Ag", "4b", 0.1969, 0.5932, 0.8315], ["Ag", "4b", 0.1992, 0.6432, 0.127], ["Ag", "4b", 0.2028, 0.0351, 0.2336], ["B", "2a", 0, 0.7473, 0.4863], ["Se", "2a", 0, 0.3179, 0.2124], ["Se", "2a", 0, 0.5241, 0.6006], ["Se", "2a", 0, 0.797, 0.9665], ["Se", "2a", 0, 0.9624, 0.6044], ["Se", "4b", 0.2207, 0.7496, 0.3762]], "relaxed_in": "r²SCAN", "before_relaxation": {"source": "a guess, made by putting other elements into another crystal's structure, and relaxing or resizing it with learned potentials", "space_group": "Pmn2_1", "cell": {"a": 7.773, "b": 7.674, "c": 10.552}, "sites": [["Ag", "2a", 0, 0.1432, 0], ["Ag", "2a", 0, 0.2232, 0.4575], ["Ag", "4b", 0.1948, 0.5862, 0.8366], ["Ag", "4b", 0.1957, 0.6406, 0.1254], ["Ag", "4b", 0.2049, 0.038, 0.2349], ["B", "2a", 0, 0.7458, 0.4856], ["Se", "2a", 0, 0.3145, 0.2168], ["Se", "2a", 0, 0.5242, 0.6009], ["Se", "2a", 0, 0.8005, 0.9655], ["Se", "2a", 0, 0.9577, 0.6051], ["Se", "4b", 0.2196, 0.7523, 0.3746]]}}, "values": {"formation_energy_eV_per_atom": -0.146, "energy_above_hull_meV_per_atom": 0, "cohesive_energy_eV_per_atom": 3.1, "band_gap_eV": 0.0, "states_at_fermi_level_per_eV_per_atom": 0.55, "unenhanced_sommerfeld_coefficient_mJ_per_K2_per_mol_of_atoms": 1.31, "density_g_per_cm3": 7.14, "volume_Å3_per_atom": 20.9, "magnetic_order": "none", "dimensions_of_bonding": 3, "is_polar": true, "nearest_neighbours_Å": {"B–Se": 2.06, "Ag–Se": 2.57}, "neighbours": {"Ag1": "4 Se (1 at 2.62, 1 at 2.63 and 2 at 2.68 Å) and 2 Ag at 3.04 Å [AgSe₄ tetrahedron, angles 105 to 129°]", "Ag2": "3 Se (1 at 2.57, 1 at 2.63 and 1 at 2.78 Å) and 6 Ag (2 at 3.02, 2 at 3.14 and 2 at 3.15 Å)", "Ag3 and Ag4": "4 Se at 2.58 to 3.06 Å and 5 Ag at 2.93 to 3.19 Å", "Ag5": "3 Se (1 at 2.65 and 2 at 2.68 Å) and 5 Ag at 3.04 to 3.19 Å", "B": "4 Se (1 at 2.06, 2 at 2.07 and 1 at 2.09 Å)", "Se1": "8 Ag at 2.63 to 3.06 Å", "Se2": "1 B at 2.09 Å and 5 Ag (2 at 2.68, 1 at 2.78 and 2 at 2.93 Å)", "Se3": "5 Ag (2 at 2.58, 2 at 2.61 and 1 at 2.62 Å)", "Se4": "1 B at 2.06 Å and 3 Ag (1 at 2.57 and 2 at 2.68 Å)", "Se5": "1 B at 2.07 Å and 4 Ag at 2.65 to 2.77 Å"}, "lowest_mixture_of_other_formulas": [{"formula": "Ag2Se", "space_group": "P2_12_12_1", "share_of_atoms": 0.8, "formation_energy_eV_per_atom": -0.132, "structure_is_from": "the Materials Project"}, {"formula": "BSe2", "space_group": "P2_1/c", "share_of_atoms": 0.2, "formation_energy_eV_per_atom": -0.194, "structure_is_from": "the Materials Project"}], "energy_above_that_mixture_meV_per_atom": -1}, "notes_on_the_results": {"notes": ["Through its 3 to 4 Se, each Ag shares a face with 0 to 1 Ag, an edge with 0 to 1 Ag, and corners with 12 to 17 Ag (Ag–Se–Ag 68 to 167°) and 2 B. Through its 4 Se, B shares corners with 16 Ag.", "The relaxed crystal is itself among the listed phases, one built by analogy with a form of Ag₈SiSe₆.", "No lower state came from starting with parallel or opposed spins.", "Its Fermi level lies about 0.3 eV below a gap of about 0.4 eV, with 2 holes between them for every 30 atoms."]}, "run_times": {"relaxation_and_ground_state": ["The learned potential PET-MAD, first guess at the structure, which DFT may not use (30 atoms): 21 s on 4 vCPUs (AMD EPYC).", "r²SCAN single point, 17 runs: from 28 s (30 atoms, 72 k-points, light settings) to 56 s (60 atoms, 36 k-points, spin-polarised, light settings) on 16 vCPUs (AMD EPYC), summing to 12 min.", "r²SCAN relaxation (30 atoms, 72 k-points, 6 steps): 64 s on 16 vCPUs (AMD EPYC).", "r²SCAN single point with band energies (30 atoms, 72 k-points, bands at 102 k-points): 96 s on 16 vCPUs (AMD EPYC).", "Together these used 4.1 vCPU-hours."]}}